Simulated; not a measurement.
{"formula": "Au5Ge2Sb2", "space_group": "C2/m", "property": "Bader charges", "method": {"name": "r²SCAN, with Bader's analysis of the density", "program": "our DFT code", "known_error": "In our tests on over 100 crystals, our DFT code's and VASP's mean charges of an element differed by 0.01 e in the median, and by about 0.3 e at most, in perchlorates, where our DFT code's match a calculation with all the electrons."}, "notes": ["Sites are numbered by element in the order of the structure's list, and are given only where an element's atoms differ by 0.05 e or more.", "A Bader charge is not an oxidation state: in a salt it's usually smaller, and in an alloy it also counts how the atoms share the space.", "Our own script averages the atoms' charges, and gives any maximum of the density on a bond between two like atoms of a non-metal or metalloid to those atoms.", "Electrons between the atoms, as in an electride, count as an atom's unless the density has a maximum there.", "The values leave out spin–orbit coupling."], "structure": {"cell": {"a": 12.621, "b": 4.194, "c": 8.942, "beta": 120.76}, "sites": [["Au", "2a", 0, 0, 0], ["Au", "4i", 0.0849, 0, 0.7638], ["Au", "4i", 0.3799, 0, 0.6506], ["Ge", "4i", 0.1365, 0, 0.5246], ["Sb", "4i", 0.3429, 0, 0.9393]], "relaxed_in": "r²SCAN", "starting_structure": "a calculated one from the Alexandria database"}, "values": {"mean_charges_e": {"Au": -0.43, "Ge": 0.59, "Sb": 0.49}, "charges_of_unlike_sites_e": {"Au1": -0.48, "Au2": -0.4, "Au3": -0.44}, "mean_basin_volumes_Å3": {"Au": 24.0, "Ge": 17.6, "Sb": 24.2}}, "ground_state": {"method": "r²SCAN", "program": "our DFT code", "energy_above_hull_meV_per_atom": 129, "magnetic_order": "none"}, "run_times": {"this_property": ["Our DFT code, r²SCAN single point with Bader charges (9 atoms, 450 k-points): 26 s on 16 vCPUs (Intel Xeon)."]}}